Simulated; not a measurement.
{"formula": "Ba2Pd", "space_group": "Pnnm", "property": "optical response and colour of a metal", "method": {"name": "r²SCAN", "program": "dft", "known_error": "In our tests on 21 metals, its reflectance near 633 nm missed the measured one by 4 percentage points in the median, but by 19 to 28 in copper, TiN and AuAl₂, and in an earlier test by 38 in VN."}, "notes": ["The spectrum is that of independent particles, without local fields or spin–orbit coupling. The free electrons' damping isn't calculated, but taken as 0.1 eV. The transitions between bands are smeared by 0.1 eV, and their lifetimes, which would smooth peaks and dips, are left out.", "A reflectance is a flat surface's at normal incidence, and the colour is that of its mirror reflection in daylight. They and ε are means over polarisations. The film is free-standing and has that mean ε, and the sunlight is AM1.5G. The sphere is far smaller than the wavelength, and a value for a range is a mean over photon energy. The dip is the lowest clear local minimum from 390 to 750 nm, and its place is only rough.", "The lowest plasmon is taken as the first energy at which ε₁ rises through zero with an ε₂ under 2, or under 5 if that zero is sharp. The strongest peak of energy loss can lie far higher."], "values": {"unscreened_plasma_energy_of_free_electrons_eV": 1.81, "least_unscreened_plasma_energy_over_polarisations_eV": 1.73, "polarisation_of_plasmon_and_onset": "none, as they are those of the mean ε", "lowest_plasmon_eV": 5.59, "interband_onset_eV": null, "reflectance_percent": {"450 nm": 28, "550 nm": 47, "633 nm": 59, "650 nm": 60}, "permittivity_at_633_nm": {"ε1": -5.8, "ε2": 7.8}, "dip_in_reflectance": {"wavelength_nm": 440, "reflectance_percent": 27}, "interband_ε2": {"0.5 eV": 26, "0.75 eV": 29, "1 eV": 25, "1.25 eV": 22, "1.5 eV": 22, "2 eV": 7.2, "3 eV": 6.0, "5 eV": 2.1}, "plasmonic_quality_−ε1/ε2_at_633_nm": 0.75, "colour_CIELAB": {"L*": 74, "a*": 8, "b*": 23, "C*": 24}, "sunlight_absorbed_by_an_opaque_piece_percent": 50, "daylight_through_a_10_nm_film_percent": 58, "width_of_hyperbolic_range_eV": 0.0, "absorption_of_a_small_sphere_in_water_um2_per_um3": {"400 to 700 nm": 35, "700 to 1350 nm": 6.7}, "mean_interband_ε2_from_800_to_2500_nm": 25}, "structure": {"cell": {"a": 7.565, "b": 7.617, "c": 4.681}, "sites": [["Ba", "4g", 0.2895, 0.3081, 0], ["Pd", "2a", 0, 0, 0]], "relaxed_in": "r²SCAN", "starting_structure": "a calculated one from the Open Quantum Materials Database"}, "ground_state": {"method": "r²SCAN", "program": "dft", "energy_above_hull_meV_per_atom": 0, "magnetic_order": "none"}, "notes_on_the_results": {"notes": ["The free electrons' plasma energy is 1.81 eV (1.9 along a, 1.8 along b and 1.7 along c). The mean ε₁ first rises through zero at 0.27 eV, but with an ε₂ of 27 that is too damped to count as a plasmon. The lowest zero that is sharp, or has little loss, is the plasmon at 5.59 eV. By axis, the lowest plasmons are: 5.50 eV (a zero at 0.30 eV is too damped) along a, 5.52 eV (a zero at 0.28 eV is too damped) along b and 2.35 eV (a zero at 0.25 eV is too damped) along c.", "Up to 8 eV, the mean ε₂ of the transitions between bands has local peaks of 31 at 0.7 eV, 6.6 at 3.8 eV, 2.2 at 5.8 eV and 1.9 at 6.4 eV. It is already over 1 at 0.3 eV, the lowest energy that is looked at, so no onset is given. A clear window, in which it stays under 1 just above the plasmon, is looked for only where the plasmon lies under 5 eV.", "At 633 nm, by axis, ε is −6.6 + 7.9i along a, −6.8 + 7.3i along b and −4.0 + 8.1i along c. Depending on the polarisation, it reflects 61% along a, 63% along b and 52% along c, a contrast of 11 points.", "Between 0.5 and 5 eV, a small sphere of it in water absorbs with its most prominent peak at 4.62 eV, where its cross-section for each volume is 143 μm² per μm³ and ε is −2.6 + 2.6i for the polarisation that absorbs most. The sphere's plasmon needs ε₁ near −3.5 and a small ε₂.", "From 0.84 eV to 1.43 eV, ε₁ is negative for one polarisation and positive for another, and that is the widest of several such stretches. But to count as hyperbolic it has to be larger in size than ε₂ in both, and no such range is 0.05 eV wide. Within that stretch it comes nearest at 1.12 eV, where ε is 7.6 + 26i along a, 6.7 + 24i along b and −3.0 + 21i along c."]}, "run_times": {"this_property": ["r²SCAN single point with independent-particle optics (6 atoms, 224 k-points, 112-point k-mesh for the optics, 139 bands, k·p interpolation between the k-points): 73 s on 4 vCPUs (AMD EPYC)."]}}